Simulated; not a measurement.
{"formula": "Ta3Au", "space_group": "Pm-3n", "property": "core-level shift in X-ray photoemission", "of": {"line": "Ta 4f", "reference": "tantalum, in space group 229"}, "method": {"name": "r²SCAN without spin–orbit coupling, with a core electron lifted to the Fermi level on one atom in a supercell of 32 atoms, and the valence electrons relaxed (ΔSCF). Our own script subtracts the reference crystal's result", "program": "VASP 6.6.1", "known_error": "Our only tests on magnets were ten lines of Fe, Co, Ni, NiO, Co₃Sn₂S₂, CuBi₂O₄ and VN (to which r²SCAN gives moments), of which divalent Cu's lay 1.5 eV below the measured one, and the others from 0.7 below to 0.4 above, while in ionic oxides without moments most lines were about 1 eV too high."}, "notes": ["A positive shift is a higher binding energy than the reference's. The initial-state part is from the level's depth in the ground state, and the screening part is positive where the hole is screened less well than in the reference. Satellites, vibrations and surfaces are left out.", "The level's depth is from the crystal's own cell, and the screening part from two runs of the supercell with the same settings, with the hole and without. There the hole's atom is a species of its own, and the others may have softer PAW files.", "The reference was calculated at its measured structure."], "caution": "The crystal's structure or ground state is in some doubt; see the notes after the results.", "structure": {"cell": {"a": 5.21}, "sites": [["Ta", "6c", 0.25, 0, 0.5], ["Au", "2a", 0, 0, 0]], "relaxed_in": "r²SCAN", "starting_structure": "a measured one from the Crystallography Open Database"}, "values": {"binding_energy_from_the_fermi_level_eV": 22.38, "binding_energy_shift_eV": 0.78, "initial_state_part_eV": 0.85, "screening_part_eV": -0.07, "counted_from": "the Fermi level", "reference_counted_from": "the Fermi level"}, "ground_state": {"method": "r²SCAN", "program": "our DFT code", "energy_above_hull_meV_per_atom": 55, "magnetic_order": "ferromagnetic", "kind_of_order_is_decided_in_this_method": false}, "notes_on_the_results": {"notes": ["The spins were started in the crystal's ferromagnetic order. The reference, tantalum, is calculated with no moments allowed, so any shift includes what the moments themselves do.", "The remaining notes are on the crystal's structure and ground state.", "The magnetic order is undecided, since the lowest states are too close to rank with confidence. DFT often gives a metal weak moments that the real one lacks, so this one's may not be real."]}, "run_times": {"this_property": ["VASP, r²SCAN ground state with its core levels, 2 runs: 19 s (1 atom, 23×23×23 k-mesh) and 2.3 min (8 atoms, 686 k-points, spin-polarised) on 16 vCPUs (AMD EPYC).", "VASP, r²SCAN ΔSCF core-level binding energy from a ground state and a core-hole run, 2 runs (4×4×4 k-mesh): 5.0 min (27 atoms) and 17 min (32 atoms, spin-polarised) on 16 vCPUs.", "Together these used 6.7 vCPU-hours.", "Its runs, timed or not, include those on its reference."]}}